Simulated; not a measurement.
{"formula": "YPt2Si2", "space_group": "P4/nmm", "property": "Bader charges", "method": {"name": "r²SCAN, with Bader's analysis of the density", "program": "our DFT code", "known_error": "In our tests on over 100 crystals, our DFT code's and VASP's mean charges of an element differed by 0.01 e in the median, and by about 0.3 e at most, in perchlorates, where our DFT code's match a calculation with all the electrons."}, "notes": ["Sites are numbered by element in the order of the structure's list, and are given only where an element's atoms differ by 0.05 e or more.", "A Bader charge is not an oxidation state: in a salt it's usually smaller, and in an alloy it also counts how the atoms share the space.", "Our own script averages the atoms' charges, and gives any maximum of the density on a bond between two like atoms of a non-metal or metalloid to those atoms.", "Electrons between the atoms, as in an electride, count as an atom's unless the density has a maximum there.", "The values leave out spin–orbit coupling."], "structure": {"origin_choice": 2, "cell": {"a": 4.171, "c": 9.857}, "sites": [["Y", "2c", 0.25, 0.25, 0.253], ["Pt", "2a", 0.75, 0.25, 0], ["Pt", "2c", 0.25, 0.25, 0.6243], ["Si", "2b", 0.75, 0.25, 0.5], ["Si", "2c", 0.25, 0.25, 0.8663]], "relaxed_in": "r²SCAN", "starting_structure": "a calculated one from the Materials Project"}, "values": {"mean_charges_e": {"Y": 1.81, "Pt": -1.87, "Si": 0.97}, "charges_of_unlike_sites_e": {"Pt1": -1.36, "Pt2": -2.39, "Si1": 1.08, "Si2": 0.86}, "mean_basin_volumes_Å3": {"Y": 14.8, "Pt": 23.9, "Si": 11.6}}, "ground_state": {"method": "r²SCAN", "program": "our DFT code", "energy_above_hull_meV_per_atom": 0, "magnetic_order": "none"}, "run_times": {"this_property": ["Our DFT code, r²SCAN single point with Bader charges (10 atoms, 576 k-points): 21 s on 4 vCPUs (AMD EPYC)."]}}